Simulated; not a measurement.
{"formula": "SrCaMgSi2O7", "space_group": "P2_1", "property": "Raman spectrum", "method": {"name": "harmonic modes at Γ, from force constants, Born charges and Raman tensors by perturbation theory in r²SCAN, with Placzek's formula for a powder's areas at 532 nm and 300 K, off resonance", "program": "The DFT code, with our own scripts for the modes, their symmetries and their areas", "known_error": "In our tests on 40 insulators, half of 110 measured Raman lines were met within 1.4%, and nine in ten within 7%; the line of largest area was the one that is measured strongest in 8 of 10 crystals (whose spectra we took from memory), and no efficiency was set against a measured one."}, "notes": ["Strongest means of largest area. Widths aren't calculated, and a narrow line may stand taller.", "Only a few kinds of bond are examined in naming a mode's motion, so it may also stretch others.", "Stability away from Γ wasn't calculated.", "The remaining notes are on the crystal's structure and ground state.", "The gap in r²SCAN is typically 20 to 30% too narrow, by our tests."], "values": {"lines_allowed_by_symmetry": 69, "strongest_line_cm-1": 906, "strongest_line_percent_of_area": 30, "strongest_line_efficiency_1e-9_per_cm_per_sr": 24, "total_efficiency_1e-9_per_cm_per_sr": 80, "lines": [{"frequency_cm-1": 66, "symmetry": "B", "area_percent_of_strongest": "<1", "kinetic_energy_and_motion": "O 49%, Ca 32%"}, {"frequency_cm-1": 77, "symmetry": "A", "area_percent_of_strongest": 2, "kinetic_energy_and_motion": "O 42%, Sr 26%, Ca 18%"}, {"frequency_cm-1": 87, "symmetry": "A", "area_percent_of_strongest": 20, "kinetic_energy_and_motion": "Sr 54%, Ca 33%"}, {"frequency_cm-1": 98, "symmetry": "B", "area_percent_of_strongest": "<1", "kinetic_energy_and_motion": "Sr 40%, O 32%, Ca 19%"}, {"frequency_cm-1": 118, "symmetry": "A", "area_percent_of_strongest": 1, "kinetic_energy_and_motion": "Sr 79%"}, {"frequency_cm-1": 127, "symmetry": "A", "area_percent_of_strongest": 4, "kinetic_energy_and_motion": "O 49%, Ca 31%"}, {"frequency_cm-1": 135, "symmetry": "B", "area_percent_of_strongest": "<1", "kinetic_energy_and_motion": "Sr 57%, Ca 18%, O 18%"}, {"frequency_cm-1": 140, "symmetry": "B", "area_percent_of_strongest": 1, "kinetic_energy_and_motion": "Sr 38%, O 35%"}, {"frequency_cm-1": 148, "symmetry": "A", "area_percent_of_strongest": 3, "kinetic_energy_and_motion": "O 44%, Ca 38%"}, {"frequency_cm-1": 158, "symmetry": "A", "area_percent_of_strongest": 1, "kinetic_energy_and_motion": "Ca 31%, O 28%, Sr 26%"}, {"frequency_cm-1": 161, "symmetry": "B", "area_percent_of_strongest": 2, "kinetic_energy_and_motion": "O 55%, Si 17%"}, {"frequency_cm-1": 164, "symmetry": "A", "area_percent_of_strongest": 1, "kinetic_energy_and_motion": "O 40%, Sr 32%, Si 15%"}, {"frequency_cm-1": 171, "symmetry": "B", "area_percent_of_strongest": 1, "kinetic_energy_and_motion": "O 50%, Ca 19%"}, {"frequency_cm-1": 176, "symmetry": "A", "area_percent_of_strongest": 2, "kinetic_energy_and_motion": "O 45%, Sr 20%, Si 19%"}, {"frequency_cm-1": 189, "symmetry": "B", "area_percent_of_strongest": 5, "kinetic_energy_and_motion": "O 58%, Si 24%"}, {"frequency_cm-1": 196, "symmetry": "A", "area_percent_of_strongest": 5, "kinetic_energy_and_motion": "O 60%, Si 24%"}, {"frequency_cm-1": 205, "symmetry": "A", "area_percent_of_strongest": 3, "kinetic_energy_and_motion": "O 49%, Mg 33%"}, {"frequency_cm-1": 208, "symmetry": "B", "area_percent_of_strongest": "<1", "kinetic_energy_and_motion": "O 43%, Ca 30%, Si 16%"}, {"frequency_cm-1": 210, "symmetry": "B", "area_percent_of_strongest": 1, "kinetic_energy_and_motion": "Sr 44%, O 35%"}, {"frequency_cm-1": 211, "symmetry": "A", "area_percent_of_strongest": 3, "kinetic_energy_and_motion": "O 57%, Si 18%, Mg 17%"}, {"frequency_cm-1": 223, "symmetry": "A", "area_percent_of_strongest": 5, "kinetic_energy_and_motion": "O 68%, Mg 22%"}, {"frequency_cm-1": 224, "symmetry": "B", "area_percent_of_strongest": 3, "kinetic_energy_and_motion": "O 63%, Mg 17%, Ca 16%"}, {"frequency_cm-1": 237, "symmetry": "A", "area_percent_of_strongest": 2, "kinetic_energy_and_motion": "O 65%, Ca 16%"}, {"frequency_cm-1": 250, "symmetry": "B", "area_percent_of_strongest": "<1", "kinetic_energy_and_motion": "O 88%; bends Si₂O₇ groups"}, {"frequency_cm-1": 254, "symmetry": "B", "area_percent_of_strongest": "<1", "kinetic_energy_and_motion": "O 58%, Mg 17%, Ca 17%"}, {"frequency_cm-1": 266, "symmetry": "A", "area_percent_of_strongest": 3, "kinetic_energy_and_motion": "Ca 51%, O 47%"}, {"frequency_cm-1": 270, "symmetry": "B", "area_percent_of_strongest": 1, "kinetic_energy_and_motion": "O 54%, Ca 33%"}, {"frequency_cm-1": 275, "symmetry": "A", "area_percent_of_strongest": 1, "kinetic_energy_and_motion": "O 93%; bends Si₂O₇ groups"}, {"frequency_cm-1": 305, "symmetry": "B", "area_percent_of_strongest": 9, "kinetic_energy_and_motion": "O 44%, Mg 29%"}, {"frequency_cm-1": 308, "symmetry": "A", "area_percent_of_strongest": 1, "kinetic_energy_and_motion": "O 93%; bends Si₂O₇ groups"}, {"frequency_cm-1": 314, "symmetry": "A", "area_percent_of_strongest": 24, "kinetic_energy_and_motion": "O 80%; bends Si₂O₇ groups"}, {"frequency_cm-1": 316, "symmetry": "B", "area_percent_of_strongest": 13, "kinetic_energy_and_motion": "O 67%; bends Si₂O₇ groups"}, {"frequency_cm-1": 355, "symmetry": "B", "area_percent_of_strongest": 1, "kinetic_energy_and_motion": "O 58%, Mg 31%; bends Si₂O₇ groups"}, {"frequency_cm-1": 358, "symmetry": "A", "area_percent_of_strongest": 1, "kinetic_energy_and_motion": "O 56%, Mg 33%; bends Si₂O₇ groups"}, {"frequency_cm-1": 369, "symmetry": "B", "area_percent_of_strongest": "<1", "kinetic_energy_and_motion": "O 72%, Si 17%; bends Si₂O₇ groups"}, {"frequency_cm-1": 388, "symmetry": "A", "area_percent_of_strongest": "<1", "kinetic_energy_and_motion": "O 55%, Mg 40%"}, {"frequency_cm-1": 391, "symmetry": "B", "area_percent_of_strongest": "<1", "kinetic_energy_and_motion": "O 54%, Mg 40%"}, {"frequency_cm-1": 440, "symmetry": "B", "area_percent_of_strongest": "<1", "kinetic_energy_and_motion": "O 62%, Si 36%; bends Si₂O₇ groups"}, {"frequency_cm-1": 443, "symmetry": "A", "area_percent_of_strongest": 6, "kinetic_energy_and_motion": "O 71%, Si 29%; bends Si₂O₇ groups"}, {"frequency_cm-1": 460, "symmetry": "B", "area_percent_of_strongest": "<1", "kinetic_energy_and_motion": "O 72%, Si 23%; bends Si₂O₇ groups"}, {"frequency_cm-1": 462, "symmetry": "A", "area_percent_of_strongest": 1, "kinetic_energy_and_motion": "O 73%, Si 23%; bends Si₂O₇ groups"}, {"frequency_cm-1": 471, "symmetry": "A", "area_percent_of_strongest": 6, "kinetic_energy_and_motion": "O 92%; bends Si₂O₇ groups"}, {"frequency_cm-1": 481, "symmetry": "B", "area_percent_of_strongest": "<1", "kinetic_energy_and_motion": "O 94%; bends Si₂O₇ groups"}, {"frequency_cm-1": 486, "symmetry": "B", "area_percent_of_strongest": "<1", "kinetic_energy_and_motion": "O 88%; bends Si₂O₇ groups"}, {"frequency_cm-1": 503, "symmetry": "A", "area_percent_of_strongest": "<1", "kinetic_energy_and_motion": "O 69%, Si 16%; bends Si₂O₇ groups"}, {"frequency_cm-1": 509, "symmetry": "B", "area_percent_of_strongest": "<1", "kinetic_energy_and_motion": "O 74%, Si 16%; bends Si₂O₇ groups"}, {"frequency_cm-1": 523, "symmetry": "A", "area_percent_of_strongest": "<1", "kinetic_energy_and_motion": "O 56%, Mg 36%; stretches Mg–O"}, {"frequency_cm-1": 572, "symmetry": "B", "area_percent_of_strongest": "<1", "kinetic_energy_and_motion": "O 52%, Mg 32%, Si 16%; stretches Mg–O"}, {"frequency_cm-1": 575, "symmetry": "A", "area_percent_of_strongest": "<1", "kinetic_energy_and_motion": "O 54%, Mg 31%, Si 16%; stretches Mg–O"}, {"frequency_cm-1": 593, "symmetry": "A", "area_percent_of_strongest": 12, "kinetic_energy_and_motion": "O 70%, Si 27%; bends Si₂O₇ groups"}, {"frequency_cm-1": 608, "symmetry": "B", "area_percent_of_strongest": "<1", "kinetic_energy_and_motion": "O 66%, Mg 20%; bends Si₂O₇ groups"}, {"frequency_cm-1": 611, "symmetry": "A", "area_percent_of_strongest": "<1", "kinetic_energy_and_motion": "O 65%, Mg 20%; bends Si₂O₇ groups"}, {"frequency_cm-1": 624, "symmetry": "B", "area_percent_of_strongest": "<1", "kinetic_energy_and_motion": "O 71%; bends Si₂O₇ groups"}, {"frequency_cm-1": 653, "symmetry": "A", "area_percent_of_strongest": 63, "kinetic_energy_and_motion": "Si 50%, O 49%; stretches Si–O symmetrically"}, {"frequency_cm-1": 671, "symmetry": "B", "area_percent_of_strongest": "<1", "kinetic_energy_and_motion": "Si 53%, O 46%; stretches Si–O symmetrically"}, {"frequency_cm-1": 848, "symmetry": "A", "area_percent_of_strongest": "<1", "kinetic_energy_and_motion": "O 87%; stretches Si–O"}, {"frequency_cm-1": 849, "symmetry": "B", "area_percent_of_strongest": "<1", "kinetic_energy_and_motion": "O 87%; stretches Si–O symmetrically"}, {"frequency_cm-1": 906, "symmetry": "A", "area_percent_of_strongest": 100, "kinetic_energy_and_motion": "O 78%, Si 22%; stretches Si–O symmetrically"}, {"frequency_cm-1": 909, "symmetry": "B", "area_percent_of_strongest": "<1", "kinetic_energy_and_motion": "O 76%, Si 23%; stretches Si–O symmetrically"}, {"frequency_cm-1": 925, "symmetry": "A", "area_percent_of_strongest": 3, "kinetic_energy_and_motion": "O 59%, Si 41%; stretches Si–O antisymmetrically"}, {"frequency_cm-1": 931, "symmetry": "B", "area_percent_of_strongest": 1, "kinetic_energy_and_motion": "O 57%, Si 43%; stretches Si–O antisymmetrically"}, {"frequency_cm-1": 933, "symmetry": "A", "area_percent_of_strongest": 2, "kinetic_energy_and_motion": "O 58%, Si 41%; stretches Si–O antisymmetrically"}, {"frequency_cm-1": 974, "symmetry": "B", "area_percent_of_strongest": "<1", "kinetic_energy_and_motion": "O 64%, Si 36%; stretches Si–O antisymmetrically"}, {"frequency_cm-1": 975, "symmetry": "A", "area_percent_of_strongest": "<1", "kinetic_energy_and_motion": "O 64%, Si 36%; stretches Si–O antisymmetrically"}, {"frequency_cm-1": 993, "symmetry": "B", "area_percent_of_strongest": "<1", "kinetic_energy_and_motion": "O 58%, Si 42%; stretches Si–O antisymmetrically"}, {"frequency_cm-1": 999, "symmetry": "A", "area_percent_of_strongest": 9, "kinetic_energy_and_motion": "O 55%, Si 45%; stretches Si–O antisymmetrically"}, {"frequency_cm-1": 1005, "symmetry": "B", "area_percent_of_strongest": "<1", "kinetic_energy_and_motion": "O 54%, Si 46%; stretches Si–O antisymmetrically"}, {"frequency_cm-1": 1014, "symmetry": "A", "area_percent_of_strongest": "<1", "kinetic_energy_and_motion": "O 76%, Si 24%; stretches Si–O antisymmetrically"}, {"frequency_cm-1": 1016, "symmetry": "B", "area_percent_of_strongest": "<1", "kinetic_energy_and_motion": "O 76%, Si 24%; stretches Si–O antisymmetrically"}], "optical_modes_by_where_symmetry_allows_them": {"Raman and infrared": "35A + 34B"}, "mean_electronic_permittivity": 2.73}, "structure": {"cell": {"a": 5.075, "b": 7.948, "c": 7.895, "beta": 91.08}, "sites": [["Sr", "2a", 0.0132, 0, 0.0874], ["Ca", "2a", -0.005, 0.6573, 0.4153], ["Mg", "2a", 0.4963, 0.8335, 0.7464], ["Si", "2a", 0.4296, 0.4766, 0.6015], ["Si", "2a", 0.4448, 0.1958, 0.8803], ["O", "2a", 0.2395, 0.696, 0.1216], ["O", "2a", 0.255, 0.9834, 0.3997], ["O", "2a", 0.2777, 0.4168, 0.429], ["O", "2a", 0.2941, 0.0247, 0.8207], ["O", "2a", 0.2835, 0.6486, 0.6606], ["O", "2a", 0.3112, 0.2546, 0.056], ["O", "2a", 0.3258, 0.3344, 0.7402]], "relaxed_in": "r²SCAN", "starting_structure": "a calculated one from the Materials Project"}, "ground_state": {"method": "r²SCAN", "program": "dft", "energy_above_hull_meV_per_atom": 11, "magnetic_order": "none"}, "notes_on_the_results": {"notes": ["In the vibration at 906 cm⁻¹, with the largest move of an atom taken as 0.1 Å, the first-order changes of length include −0.06 to +0.12 Å for Si–O (1.60 to 1.67 Å long, and changing most at 1.63), −0.07 to −0.04 Å for Mg–O (1.93 to 1.94 Å long), −0.05 to +0.01 Å for Ca–O (2.39 to 2.78 Å long, and changing most at 2.39) and −0.04 to +0.01 Å for Sr–O (2.54 to 2.78 Å long, and changing most at 2.59).", "For the three strongest lines, the sites with at least 15% of the kinetic energy are: O4 (19%) and O5 (17%) in the A line at 906 cm⁻¹; Si2 (26%), Si1 (25%) and O7 (21%) in the A line at 653 cm⁻¹; O1 (23%) and O2 (19%) in the A line at 314 cm⁻¹. An element's sites are numbered in the structure's order.", "Polar modes are given at their transverse frequencies, with only the Raman area that is scattered within about 15 cm⁻¹ of those. Their longitudinal and oblique waves scatter at other frequencies, up to 1086 cm⁻¹, and are left out of the lines, the total and the shares."]}, "run_times": {"this_property": ["r²SCAN DFPT Γ-point phonons, permittivity and Born charges with their ground state (24 atoms, 36 k-points, further k-points of its own for the field's response): 57 s on 16 vCPUs (AMD EPYC).", "r²SCAN DFPT Raman tensors and χ⁽²⁾ with their ground state (24 atoms, 12 k-points, 36-point k-mesh for the density and further k-points of its own for the field's response): 2.2 min on 16 vCPUs (Intel Xeon).", "Together these used 50 vCPU-minutes."]}}